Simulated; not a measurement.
{"formula": "BiO(IO3)", "space_group": "Pca2_1", "property": "point defect", "of": {"defect": "interstitial Bi"}, "method": {"name": "HSE06 supercell at one k-point, with the atoms held where r²SCAN+rVV10 left them after a search in PBEsol, and corrected for its size", "program": "VASP 6.6.1, with our DFT code for the band gap and the permittivities, and pydefect 0.10.1 for the correction"}, "notes": ["Charges from +3 to −1 were calculated, in a supercell of 96 atoms whose images lie 11.4 Å apart. There, at one mean-value k-point, away from Γ, VASP relaxed 19 defect structures with PBEsol, and then, with r²SCAN+rVV10, the best at each charge that the defect held. A relaxation stops, often at its first step in the second functional, once it is predicted to gain under 4 meV more in the first or 8 meV in the second, and that gain is counted. One that runs out of steps may have up to 50 meV left. The size correction (after Kumagai and Oba) uses a static permittivity of 17 to 41 by axis.", "The search stops at a charge of +3, though the defect has more electrons to lose. So a level may be missing where the Fermi level is low.", "Only its likeliest places were calculated, so a lower one may have been missed. Only the nearest neighbours are listed, so longer bonds may be left out.", "In such a compound of Bi, HSE06's gap may be too wide as well as too narrow, and the levels' depths err with it.", "The remaining notes are on the crystal's structure and ground state.", "Without spin–orbit coupling, a wide gap in r²SCAN+rVV10 of an oxide of Bi is typically within about 10% of the measured edge of absorption.", "With spin–orbit coupling a gap in r²SCAN+rVV10 is usually too narrow, so it needn't be nearer the real one than the gap without."], "caution": "Some of these results are doubtful; see the notes after them.", "values": {"host_band_gap_eV": 3.54, "stable_charges": null, "transition_levels": [{"charges": "+3/+1", "above_valence_band_eV": 1.91, "below_conduction_band_eV": 1.63}, {"charges": "+1/-1", "above_valence_band_eV": 1.93, "below_conduction_band_eV": 1.62}]}, "structure": {"cell": {"a": 5.621, "b": 11.016, "c": 5.702}, "sites": [["Bi", "4a", 0.016, 0.1102, 0], ["I", "4a", 0.0021, 0.368, 0.4776], ["O", "4a", 0.1177, 0.2189, 0.3859], ["O", "4a", 0.1531, 0.7017, 0.227], ["O", "4a", 0.2398, 0.001, 0.7359], ["O", "4a", 0.2418, 0.4315, 0.1342]], "relaxed_in": "r²SCAN+rVV10", "starting_structure": "a measured one from the Crystallography Open Database"}, "ground_state": {"method": "r²SCAN+rVV10", "program": "our DFT code", "energy_above_hull_meV_per_atom": 0, "magnetic_order": "none"}, "notes_on_the_results": {"notes": ["VASP then ran HSE06 on five of the defect's structures and on the perfect cell, with the atoms held. Those are the states that were stable in r²SCAN or might become so, and the hybrid hasn't tested any other charge. The valence-band top is the perfect cell's highest level, moved by r²SCAN's step from its k-point to the true top, and the gap of 3.5 eV is HSE06's by our DFT code. These values leave out spin–orbit coupling, which narrows the ground state's gap by 0.23 eV.", "The study in r²SCAN has these doubts. A separate search, for the crystal's doping limits, found this defect lower, with a formation energy at the valence-band top of −1.86 eV at a charge of +5 and −0.88 eV at +4. So which charges are stable isn't settled, nor is any level or energy that this undercuts. The hybrid ran only on its structures, so a level beside a charge of +5 and +4 isn't settled here either.", "As the Fermi level rises through the gap, the defect's charge seems to go from +3 to +1, then −1. (+3/+1) lies 1.91 eV above the valence-band top and 1.63 eV below the conduction-band bottom. It takes more than one electron at once (negative U), and there the charge +2 lies 0.71 eV higher. (+1/−1) lies 1.93 eV above the valence-band top and 1.62 eV below the conduction-band bottom. It takes more than one electron at once (negative U), and there the charge 0 lies 0.69 eV higher.", "Counting from the valence-band top, the study from r²SCAN+rVV10's energies, in the same gap, has (+3/+1) at 1.79 eV; (+1/−1) at 1.88 eV.", "At a charge of +3, it has 7 O at 2.26 to 2.71 Å. At a charge of +1, it has 5 O at 2.24 to 2.49 Å, and one I atom has moved 1.0 Å away from it. At a charge of −1, it has 4 O at 2.11 to 2.40 Å, and one I atom has moved 1.9 Å away from it."], "on_the_method": {"known_error": "This sort of defect wasn't checked systematically, but donors' levels deeper than 0.1 eV were 0.3 eV from measured ones on average, and anion vacancies' 0.5 eV."}}, "run_times": {"this_property": ["Our DFT code, r²SCAN single point (24 atoms, 24 k-points): 15 s on 4 vCPUs (AMD EPYC).", "Our DFT code, r²SCAN single point (24 atoms, 120 k-points): 10 s on 16 vCPUs (AMD EPYC).", "Our DFT code, r²SCAN single point with band energies, 3 runs (24 atoms, 24 k-points): from 13 s (bands at 48 k-points) to 21 s (bands at 61 k-points) on 16 vCPUs, summing to 54 s.", "Our DFT code, HSE06 single point with band energies (24 atoms, 24 k-points, bands at 4 k-points): 2.8 min on 16 vCPUs (AMD EPYC).", "Our DFT code, r²SCAN single point with band energies (24 atoms, 75 k-points, bands at 4 k-points): 31 s on 4 vCPUs (AMD EPYC).", "Our DFT code, r²SCAN DFPT Γ-point phonons, permittivity and Born charges with their ground state (24 atoms, 24 k-points, further k-points of its own for the field's response): 1.8 min on 16 vCPUs (AMD EPYC).", "Our DFT code, r²SCAN DFPT Γ-point phonons with their ground state (24 atoms, 100 k-points): 3.3 min on 16 vCPUs (AMD EPYC).", "pydefect, finite-size charge corrections, 27 runs: 2 to 3 s each on 4 vCPUs (Intel Xeon), summing to 57 s.", "Its runs, timed or not, include those on the perfect crystal, and the semilocal search for the defect's structures."]}}